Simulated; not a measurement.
{"formula": "GaAl3As4", "space_group": "P-43m", "property": "Bader charges", "method": {"name": "r²SCAN, with Bader's analysis of the density", "program": "our DFT code", "known_error": "In our tests on over 100 crystals, our DFT code's and VASP's mean charges of an element differed by 0.01 e in the median, and by about 0.3 e at most, in perchlorates, where our DFT code's match a calculation with all the electrons."}, "notes": ["A Bader charge is not an oxidation state: in a salt it's usually smaller, and in an alloy it also counts how the atoms share the space.", "Our own script averages the atoms' charges, and gives any maximum of the density on a bond between two like atoms of a non-metal or metalloid to those atoms.", "The remaining notes are on the crystal's structure and ground state.", "The gap in r²SCAN is typically 20 to 30% too narrow, by our tests."], "structure": {"cell": {"a": 5.677}, "sites": [["Ga", "1a", 0, 0, 0], ["Al", "3c", 0, 0.5, 0.5], ["As", "4e", 0.2504, 0.2504, 0.2504]], "relaxed_in": "r²SCAN", "starting_structure": "an ordered model of a disordered alloy, made by putting other elements into a structure from the Materials Project or the Crystallography Open Database and relaxing it with the learned potential PET-OMat"}, "values": {"mean_charges_e": {"Ga": 0.78, "Al": 2.08, "As": -1.75}, "mean_basin_volumes_Å3": {"Ga": 16.6, "Al": 7.4, "As": 36.0}}, "ground_state": {"method": "r²SCAN", "program": "our DFT code", "energy_above_hull_meV_per_atom": 3, "magnetic_order": "none"}, "run_times": {"this_property": ["Our DFT code, r²SCAN single point with Bader charges (8 atoms, 256 k-points): 12 s on 4 vCPUs (AMD EPYC)."]}}